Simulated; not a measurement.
{"formula": "La7Y2", "space_group": "P-62m", "property": "magnetic moments under pressure", "method": {"name": "r²SCAN, from cells of slightly less and more volume with the shape and atoms relaxed, at 0 K", "program": "dft", "known_error": "In our tests of r²SCAN on three strongly magnetic metals, the net moment's fall with pressure was within 12% of the measured one in two of them, but three times too small in YFe₂, and in 29 crystals whose d ln m/d ln V was 1 or more, another meta-GGA found no magnetic order in half, and typically differed by a factor of two in the rest."}, "caution": "Some of these results are doubtful; see the notes after them.", "structure": {"cell": {"a": 10.255, "c": 3.667}, "sites": [["La", "1a", 0, 0, 0], ["La", "3f", 0.3649, 0, 0], ["La", "3g", 0.6951, 0, 0.5], ["Y", "2d", "1/3", "2/3", 0.5]], "relaxed_in": "r²SCAN", "starting_structure": "a calculated one from the Alexandria database"}, "values": {"log_moment_slope_with_log_volume": 6.02, "hydrostatic_bulk_modulus_GPa": 24.1}, "ground_state": {"method": "r²SCAN", "program": "dft", "energy_above_hull_meV_per_atom": 36, "magnetic_order": "ferrimagnetic", "kind_of_order_is_decided_in_this_method": false}, "notes_on_the_results": {"notes": ["With 2% less and more volume (steps of 0.02 in ln V), and the shape and atoms relaxed, in the same magnetic order, the pressure changes by +0.49 and −0.47 GPa, which is a bulk modulus of 24.1 GPa. Each 1% of volume changes a by 0.31% and c by 0.39%.", "The integral of the spin density's size, which is 0.34 μB per atom, changes by −13.02% when squeezed and by +11.07% when stretched, so d ln m/d ln V is 6.02. The net moment changes by −0.054 and +0.039 μB per formula unit.", "Its elastic constants didn't settle whether the structure is mechanically stable, and these results are for it with its symmetry kept.", "The remaining notes are on the crystal's structure and ground state.", "Another structure of this formula, one from Alexandria in space group P-31m, lies 19 meV per atom below the crystal.", "The magnetic order is undecided, since most of the net moment is that of La spins, alone or in chains or layers, on which the other spins' couplings largely cancel, and no order was obtained that differs only in that these alternate. DFT often gives a metal weak moments that the real one lacks, so this one's may not be real.", "In its magnetic order, a distortion shifts atoms by up to 0.03 Å, which is averaged out in the structure that is given."]}, "run_times": {"this_property": ["r²SCAN relaxation in a fixed cell, 6 runs (9 atoms, 270 k-points, spin-polarised): from 2.2 min (3 steps) to 7.4 min (4 steps) on 16 vCPUs, summing to 30 min."]}}